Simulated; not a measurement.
{"what": "The passage of one In atom through monolayer 1H-MoS₂ with Re in place of one Mo.", "series": ["Metals through monolayer 1H-MoS₂ with Re in place of one Mo (the metal changes)", "In through openings in monolayer 1H-MoS₂ (the opening changes)"], "method": "Plane-wave PAW DFT in our DFT code, with a smooth cutoff about 450 eV, Gaussian smearing of 0.01 eV, a dipole correction and a search for lower electronic states at each minimum and top. Structures, and every value that names no other method, are from r²SCAN+rVV10 on Γ alone, at its own lattice constant. The values of HSE06+rVV10, rev-vdW-DF2, RPBE are single points at those structures, and not their own minima or saddles. HSE06's rVV10 has our DFT code's own fitted damping. RPBE has no dispersion. Each value under energies includes the change that r²SCAN+rVV10 gave on a Γ-centred 3×3 k-mesh. The periodic cell is neutral, with one guest, and the sheet free-standing, with no substrate, metal film or field. Energies are static, with no zero-point or thermal terms, and with collinear spin and no spin–orbit coupling.", "search": "The learned potential PET-MAD-S 1.6 proposed the structures: it dropped the atom on up to ten spots of each face (or of one, where they're alike) and put it at 16 random places in the sheet, all within 2.4 Å of the defect's middle, and relaxed 11 ways through, of which 3 had their minima relaxed in DFT. The minima and tops given here were then relaxed in r²SCAN+rVV10, with every atom free and the cell fixed, the tops by a climbing elastic band. The atom was also dropped into the widest channel in r²SCAN+rVV10 itself. The path is the lowest over all those hops, which may be joined through copies by symmetry. Hops that looked far lower than the highest weren't climbed. No path was tried on which the atom stays behind in place of one of the sheet's, so a lower route may exist. Bands were split at their relaxed dips, which then count as stops. The landings and the path were chosen on the coarser k-mesh. In choosing the deepest minimum, two more within 0.15 eV of the lowest were also compared on the finer one.", "lab_check": "The barriers are unchecked, as we found no measured one for a metal's passage through a known opening. Against related measurements, mostly on supported sheets or bulk crystals, r²SCAN+rVV10 missed two of our marks. Taking a top under the free atom's energy plus 0.3 eV as passable, it gave 4 of 5 reported outcomes (3 of them inferred with DFT's help), but not the only one that was blocked, Au at bilayer silica. For K on graphene it gave a binding 46% (0.46 eV) stronger, and a height just over 7% lower, than those on graphite, against marks of 25% and 7%. It met our marks on 6 bond lengths in graphene's holes (1.2% off on average; 4 are EXAFS fits of N-doped carbon powders) and on adatoms' sites and magnetism (5 of 6 right, but not Co's site).", "known_errors": "The search can miss a lower path or minimum. A second one, with other random starts and twice the effort, moved 5 of 58 random cases' barriers by over 0.1 eV: one down by 0.4 eV (53%), and four up by 8 to 14%. Another learned potential led DFT to a barrier over 0.1 eV lower in 2 of 27 (by 4 to 5%), and to such a deeper minimum in 1 of 28 (by 7% of its binding). Cells about twice as large moved 10 barriers by 0.05 eV on average (1.5% of their mean, but 45% of the smallest), and their binding energies by up to 7%, though the cases that depend most on the k-mesh weren't among them. In 4 cases VASP, on the same structures, differed by up to 0.02 eV in the barrier (at most 8%) and up to 0.13 eV in the binding energy (29% of that one).", "definitions": "A minimum counts if the guest has pulled none of the sheet's atoms from its place and lies within 3.2 Å of the defect's axis, or else only where no other was found. A landing is the lowest such one that an atom dropped from that side relaxed into, which can lie within the sheet, or at which the proposed paths stopped at over 2.1 Å from the middle on that side, if the way from there has the same top. A barrier is the path's top over that landing, so it leaves out the energy to get away again afterwards. The binding energy is the free atom's and the empty sheet's, less that of the deepest minimum that counts, which needn't lie on the path. A height is over the sheet's middle plane, as that lies about the atom. The solid metal is tetragonal In.", "empty_sheet": {"cell": "Mo26S54Re1", "unstrained_lattice_constant_A": 3.172, "faces_are_alike": true, "widest_straight_channel_radius_to_the_nuclei_A": 1.83, "cell_moment_muB": {"r²SCAN+rVV10": 1.0, "HSE06+rVV10": 1.0, "rev-vdW-DF2": 1.0, "RPBE": 1.0}, "about_the_moments": "On the finer k-mesh r²SCAN+rVV10 gives the cell 0.78 μB, so these moments, and the splitting of any levels, come partly from the coarser one.", "highest_filled_and_lowest_empty_level_from_the_upper_vacuum_eV": {"r²SCAN+rVV10": [-4.59, -4.41], "HSE06+rVV10": [-4.72, -4.29]}, "about": "This is the lowest form that was found from starts near the plain cut. One whose atoms have hopped to other sites could be lower.", "largest_move_as_the_opening_relaxed_A": 0.03}, "free_atom_moment_muB": {"r²SCAN+rVV10": 1.0, "HSE06+rVV10": 1.0, "rev-vdW-DF2": 1.0, "RPBE": 1.0}, "energies": {"barrier_from_above_eV": {"r²SCAN+rVV10": 5.87, "HSE06+rVV10": 5.53, "rev-vdW-DF2": 5.97, "RPBE": 6.26}, "binding_energy_eV": {"r²SCAN+rVV10": 1.67, "HSE06+rVV10": 1.83, "rev-vdW-DF2": 1.63, "RPBE": 1.06}, "top_over_the_free_atom_eV": {"r²SCAN+rVV10": 4.2, "HSE06+rVV10": 3.7, "rev-vdW-DF2": 4.34, "RPBE": 5.2}, "deepest_minimum_over_the_solid_metal_eV": {"r²SCAN+rVV10": 0.97}, "top_over_the_solid_metal_eV": {"r²SCAN+rVV10": 6.84}, "deepest_minimum_over_an_adatom_on_the_perfect_sheet_eV": {"r²SCAN+rVV10": -0.27, "HSE06+rVV10": -0.34, "rev-vdW-DF2": -0.36, "RPBE": -0.39}, "top_over_an_adatom_on_the_perfect_sheet_eV": {"r²SCAN+rVV10": 5.6, "HSE06+rVV10": 5.18, "rev-vdW-DF2": 5.61, "RPBE": 5.87}}, "agreement": {"barrier_from_above": "The 4 functionals span 0.73 eV (12% of r²SCAN+rVV10's value), and agree on the sign.", "binding_energy": "The 4 functionals span 0.77 eV (46% of r²SCAN+rVV10's value), and agree on the sign.", "top_over_the_free_atom": "The 4 functionals span 1.50 eV (36% of r²SCAN+rVV10's value), and agree on the sign."}, "rates": {"about": "log₁₀ of the passages a second of an atom at the upper landing, by Arrhenius's law with an assumed, and not calculated, attempt frequency of 10¹³ per second. It leaves out getting away on the far side, and the atom's leaving by easier ways.", "at_100_C": {"r²SCAN+rVV10": -66.3, "HSE06+rVV10": -61.7, "rev-vdW-DF2": -67.6, "RPBE": -71.5, "spread_in_decades": 9.9}, "at_400_C": {"r²SCAN+rVV10": -30.9, "HSE06+rVV10": -28.4, "rev-vdW-DF2": -31.7, "RPBE": -33.9, "spread_in_decades": 5.5}}, "landing_from_above": {"height_A": 3.78, "nearest_neighbours_A": {"S": [2.85, 2.85, 2.99]}, "guest_hirshfeld_moment_muB": 0.0, "guest_bader_charge_e": 0.71, "largest_move_of_a_sheet_atom_A": 0.26, "cell_moment_muB": {"r²SCAN+rVV10": 0.0, "HSE06+rVV10": 0.0, "rev-vdW-DF2": 0.0, "RPBE": 0.0}, "highest_filled_and_lowest_empty_level_from_the_upper_vacuum_eV": {"r²SCAN+rVV10": [-4.4, -4.0], "HSE06+rVV10": [-4.7, -3.83]}}, "top_of_the_path": {"height_A": -1.35, "nearest_neighbours_A": {"S": [2.24], "Re": [2.48], "Mo": [3.12, 3.13]}, "guest_hirshfeld_moment_muB": 0.01, "guest_bader_charge_e": 0.97, "sheet_bonds_opened": ["Mo–Re from 3.18 to 4.65 Å", "Mo–Re from 3.18 to 4.64 Å", "Re–S from 2.38 to 3.52 Å", "Re–S from 2.38 to 4.67 Å"], "sheet_bonds_made": ["Re–S from 3.99 to 2.45 Å"], "largest_move_of_a_sheet_atom_A": 1.41, "cell_moment_muB": {"r²SCAN+rVV10": 0.0, "HSE06+rVV10": 0.0, "rev-vdW-DF2": 0.0, "RPBE": 0.0}, "highest_filled_and_lowest_empty_level_from_the_upper_vacuum_eV": {"r²SCAN+rVV10": [-5.44, -5.1], "HSE06+rVV10": [-5.76, -4.98]}, "energy_of_bending_the_sheet_alone_eV": 7.44}, "path": {"about": "From above to below, in r²SCAN+rVV10, without the finer mesh. Energies count from the landing from above, and the images' include the smearing's entropy.", "steps": [{"minimum_eV": 0.0, "height_A": 3.78, "nearest_neighbours_A": {"S": [2.85, 2.85, 2.99]}}, {"hop": "not climbed, as it looked far lower than the highest"}, {"minimum_eV": 0.09, "height_A": 3.78, "nearest_neighbours_A": {"S": [2.83, 2.93, 2.94]}}, {"hop": "climbed", "top_eV": 5.92, "images_height_A": [3.78, 3.35, 1.55, 1.35, 0.34], "images_eV": [0.09, 0.85, 5.4, 5.92, 5.53], "images_cell_moment_muB": [2.0, 0.0, 0.0, 0.0, 0.0]}, {"minimum_eV": 5.51, "height_A": -0.01, "nearest_neighbours_A": {"S": [2.36, 2.36], "Re": [2.44], "Mo": [2.76, 2.76]}}, {"hop": "climbed", "top_eV": 5.92, "images_height_A": [-0.01, -0.37, -0.84, -1.35, -1.85, -2.53, -3.24, -3.8, -3.78], "images_eV": [5.51, 5.54, 5.71, 5.92, 4.68, 2.57, 0.99, 0.52, 0.09], "images_cell_moment_muB": [0.0, 0.0, 0.0, 0.0, 0.0, 0.0, 0.0, 0.0, 2.0]}, {"minimum_eV": 0.09, "height_A": -3.78, "nearest_neighbours_A": {"S": [2.83, 2.93, 2.94]}}, {"hop": "not climbed, as it looked far lower than the highest"}, {"minimum_eV": 0.0, "height_A": -3.78, "nearest_neighbours_A": {"S": [2.85, 2.85, 2.99]}}], "crosses_this_far_from_the_axis_A": 0.8, "higher_paths_tops_eV": [6.34, 6.83]}, "structures": {"about": "Cartesian positions in Å, from r²SCAN+rVV10, of the guest and of 24 of the sheet's atoms about its way.", "cell": [[14.276, 8.242, 0.0], [-14.276, 8.242, 0.0], [0.0, 0.0, 17.0]], "empty": ["Mo 3.18 0.01 0.00", "S -3.18 1.84 1.56", "S -3.18 1.84 -1.56", "Re 0.00 0.00 0.00", "S 1.57 -0.91 1.54", "S 1.57 -0.91 -1.54", "Mo -1.60 2.75 0.00", "S 0.00 1.81 1.54", "S 0.00 1.81 -1.54", "Mo 1.60 2.75 0.00", "S 3.18 1.84 1.56", "S 3.18 1.84 -1.56", "Mo -1.58 -2.76 0.00", "S 0.00 -3.67 1.56", "S 0.00 -3.67 -1.56", "Mo 1.58 -2.76 0.00", "S 3.17 -3.66 1.56", "S -3.17 -3.66 1.56", "S -3.17 -3.66 -1.56", "S -4.76 -0.91 1.56", "S -4.76 -0.91 -1.56", "Mo -3.18 0.01 0.00", "S -1.57 -0.91 1.54", "S -1.57 -0.91 -1.54"], "landing_from_above": ["In 0.00 -0.15 3.79", "Mo 3.15 0.01 0.00", "S -3.17 1.84 1.56", "S -3.16 1.84 -1.55", "Re 0.00 0.26 0.00", "S 1.50 -0.92 1.49", "S 1.49 -0.92 -1.48", "Mo -1.56 2.77 0.00", "S 0.00 1.93 1.64", "S 0.00 1.93 -1.62", "Mo 1.56 2.77 0.00", "S 3.17 1.84 1.56", "S 3.16 1.84 -1.55", "Mo -1.58 -2.87 0.00", "S 0.00 -3.74 1.57", "S 0.00 -3.73 -1.56", "Mo 1.58 -2.87 0.00", "S 3.18 -3.69 1.57", "S -3.18 -3.69 1.57", "S -3.18 -3.69 -1.57", "S -4.73 -0.91 1.55", "S -4.72 -0.91 -1.56", "Mo -3.15 0.01 0.00", "S -1.50 -0.92 1.49", "S -1.49 -0.92 -1.48"], "top_of_the_path": ["In -0.60 -0.36 -1.68", "Mo 3.52 -0.19 0.05", "S -3.12 1.69 1.37", "S -3.21 1.87 -1.69", "Re 1.19 0.69 -0.32", "S 1.63 -0.92 1.36", "S 2.08 -1.08 -1.74", "Mo -1.61 2.84 -0.12", "S 0.02 1.87 1.37", "S 0.10 2.34 -1.74", "Mo 1.59 3.14 0.05", "S 3.13 1.81 1.56", "S 3.06 1.77 -1.47", "Mo -1.77 -2.90 -0.30", "S -0.10 -3.55 1.36", "S 0.02 -3.72 -1.70", "Mo 1.65 -2.81 -0.12", "S 3.14 -3.64 1.57", "S -3.21 -3.66 1.45", "S -3.43 -3.92 -1.66", "S -4.77 -0.95 1.45", "S -5.11 -1.01 -1.66", "Mo -3.39 -0.09 -0.30", "S -1.65 -0.95 0.95", "S -2.46 -1.42 -2.34"]}, "run_times": ["relaxation with r²SCAN+rVV10 in our DFT code (3 atoms): 6 s on 8 vCPUs (AMD EPYC).", "starting structures, relaxed by the learned potential PET-MAD-S 1.6 (81 atoms): 41 s on 4 vCPUs (AMD EPYC).", "r²SCAN+rVV10 relaxations in our DFT code, with searches for lower electronic states, 19 runs (81 to 82 atoms): 72 to 971 s each on 16 vCPUs (AMD EPYC, AMD EPYC 9755, Intel Xeon).", "a search for resting places and paths, by the learned potential PET-MAD-S 1.6 (82 atoms): 1,873 s on 8 vCPUs (AMD EPYC).", "r²SCAN+rVV10 climbing elastic band in our DFT code, with a search for lower electronic states at its top, 8 runs (82 atoms): 1,315 to 3,167 s each on 16 vCPUs (AMD EPYC).", "single points in our DFT code, with searches for lower electronic states, by r²SCAN+rVV10, rev-vdW-DF2, RPBE, 6 runs (1 to 82 atoms): 237 to 1,137 s each on 16 vCPUs (AMD EPYC, Intel Xeon 6975P-C).", "HSE06+rVV10 single point in our DFT code, started from r²SCAN+rVV10's, with searches for lower electronic states, 3 runs (1 to 82 atoms): 30 to 95 s each on one H100.", "single points in our DFT code, with searches for lower electronic states, by r²SCAN+rVV10 (81 atoms): 94 s on 16 vCPUs (AMD EPYC).", "HSE06+rVV10 single point in our DFT code, started from r²SCAN+rVV10's, with searches for lower electronic states (81 atoms): 29 s on one H200.", "r²SCAN+rVV10 relaxation of the solid metal in our DFT code (1 atoms): 17 s on 8 vCPUs (AMD EPYC)."]}